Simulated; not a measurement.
{"title": "C₂H₅* + H* → C₂H₆(g), at two top atoms that face each other across a trough (Ga–C₂H₅ and As–H) on GaAs(110)", "sort": "recombinative desorption", "process": "epitaxy on GaAs from the vapour, or its doping, pretreatment or contamination", "equation": "C₂H₅* + H* → C₂H₆(g)", "surface": "GaAs(110): unreconstructed, and the face of cleavage rather than the usual one of growth. It is clean but for the reacting site. The site is two top atoms that face each other across a trough (Ga and As), of which the first bears C₂H₅ and the second H. In the equation, * marks a group on the surface.", "series": [{"series": "recombinative desorption, as the reaction changes (crystal: GaAs; face: (110); cover of the other sites: none; site: two top atoms that face each other across a trough)", "what_changes": "the reaction", "here": "C₂H₅* + H* → C₂H₆(g), at two top atoms that face each other across a trough (Ga–C₂H₅ and As–H)"}, {"series": "recombinative desorption, as the site changes (reaction: C₂H₅* + H* → C₂H₆(g); crystal: GaAs; face: (110); cover of the other sites: none)", "what_changes": "the site", "here": "at two top atoms that face each other across a trough (Ga–C₂H₅ and As–H)"}, {"series": "recombinative desorption, as the crystal changes (reaction: C₂H₅* + H* → C₂H₆(g); face: (110); cover of the other sites: none; site: two top atoms that face each other across a trough)", "what_changes": "the crystal", "here": "GaAs, at two top atoms that face each other across a trough (Ga–C₂H₅ and As–H)"}], "method": {"slab": "The slab has 5 atomic layers, and was built at the bulk's r²SCAN+rVV10 lattice constants. Its lowest layer is held, as is the underside's ending of H. The top's reconstruction and cover were chosen, and weren't tested against others. For this record DFT relaxed all but the 24 held atoms of the slab's 80 (Ga₃₀As₃₀C₂H₁₈), in a periodic cell of 11.98 by 11.30 Å at 90° (1.35 nm²) that is 27.5 Å high.", "dft": "Plane-wave PAW DFT in our DFT code, with a cutoff of 510 eV (around which the plane waves fade out), a 2×2 mesh of k-points shifted from Γ by 0.5 and 0.5 of a step, Gaussian smearing of 0.02 eV and a dipole correction. Each gas is one molecule in a box, at the same cutoff. Structures were converged on r²SCAN+rVV10's own forces, to 0.03 eV/Å unless a doubt says otherwise, by our optimiser, in which a learned potential only chooses the next point. Each energy is then a single point with a search for lower electronic states, magnetic ones included. The values in HSE06-D3(BJ), rev-vdW-DF2, RPBE and ωB97M-V are such single points on r²SCAN+rVV10's structures, and not those methods' own minima or saddles. RPBE has no dispersion term, so can put a state that dispersion binds, as it does a large adsorbed molecule, far too high.", "search": "Paths were searched with the potential PET-MAD (PET-MAD-S 1.6, learned from r²SCAN without spin), with D3(BJ) added. From 1 choice of reacting atoms it relaxed 106 poses with the bonds half made, tried to climb from 12 of them to saddles, and drove the bonds from 10 other starts, and found 10 paths, repeats included. 2 of the lowest paths were then tried in DFT. The record gives one that runs downhill from the gas if there is one, and otherwise the lowest, preferring those without side reactions. Each saddle has a negative curvature in DFT, and was followed down on both sides. A lower path, or another reaction altogether, may exist.", "zero_point_terms": "They are harmonic, from the vibrations of 16 atoms at and around the reacting bonds, with all the others held. Each is for r²SCAN+rVV10's own states, and needn't suit a method whose value is between others.", "warnings": "The optimiser's points go through the program's interface for dynamics, which can warn of a trajectory's energy whenever the search jumps to an unrelated structure. A real change of electronic state at a given structure shows against its single point, and is then listed as a doubt."}, "known_errors": ["This sort of step missed our check against measurements. Against 6 measured barriers to the desorption of H₂ from Si, Ge and diamond, and of HCl and HBr from Ge, with zero-point terms added and the lowest of our mechanisms for each, r²SCAN+rVV10 was off by 0.33 eV on average (15% of their mean size), and too high in 4. On the same structures the error was 0.34 eV (15%) in HSE06-D3(BJ), 0.43 eV (19%) in rev-vdW-DF2, 0.49 eV (21%) in RPBE. Of 8 differences over 0.3 eV between those cases, r²SCAN+rVV10 had the right sign in 8, and was off by 0.63 eV (39%) on average. Most of the references rest on desorption peaks with an assumed prefactor, and are uncertain by about 15%. The largest misses, on diamond, are each for one mechanism. ", "In 94 random steps of this kind, a second search with two to four times the tries found a path more than 0.1 eV lower, or one with no barrier, in 6, where barriers averaged 1.0 eV. Six slower ones hadn't ended, and neither search can find a mechanism that wasn't among its routes.", "On our structures, mostly of non-metals, VASP's single points repeated 133 of r²SCAN+rVV10's barriers to 0.008 eV on average (1% of their mean size), and 159 reaction energies to 0.012 eV (1%). A finer k-mesh moved such values by under 0.01 eV on average (under 1%), and by 0.17 eV at most.", "Energies are electronic ones, extrapolated to no smearing, with no zero-point, thermal or entropy terms and no spin–orbit coupling. They hold for this slab and coverage, and the slab's size wasn't varied for this case."], "reacting_bonds": {"site_and_mechanism": "the two groups join and leave", "bonds_to_form": ["C74–H73"], "bonds_to_break": ["Ga5–C74", "As8–H73"]}, "outcome": "One saddle was found on the path.", "values": [{"quantity": "barrier", "definition": "The energy of the saddle less that of the surface before the step.", "eV": {"r²SCAN+rVV10": 1.04, "HSE06-D3(BJ)": 1.09, "rev-vdW-DF2": 0.99, "RPBE": 1.09, "ωB97M-V": 1.37}, "agreement": "The slab's 4 methods with dispersion span 0.38 eV, or 37% of r²SCAN+rVV10's value.", "zero_point_term_to_add_eV": {"r²SCAN+rVV10": -0.07}}, {"quantity": "reverse barrier", "definition": "The energy of the saddle less that of the path's end.", "eV": {"r²SCAN+rVV10": 1.85, "HSE06-D3(BJ)": 1.91, "rev-vdW-DF2": 1.84, "RPBE": 2.07, "ωB97M-V": 2.23}, "agreement": "The slab's 4 methods with dispersion span 0.39 eV, or 21% of r²SCAN+rVV10's value.", "zero_point_term_to_add_eV": {"r²SCAN+rVV10": -0.16}}, {"quantity": "reaction energy", "definition": "The energy of the products apart less that of the surface before the step. It's negative where the step releases energy. The surface after is the lowest of 2 relaxed forms.", "eV": {"r²SCAN+rVV10": -0.55, "HSE06-D3(BJ)": -0.51, "rev-vdW-DF2": -0.64, "RPBE": -1.17, "ωB97M-V": -0.54}, "agreement": "The slab's 4 methods with dispersion agree on the sign, and span 0.13 eV, or 24% of r²SCAN+rVV10's value. RPBE, without dispersion, has the same sign as r²SCAN+rVV10.", "zero_point_term_to_add_eV": {"r²SCAN+rVV10": 0.06}}, {"quantity": "reaction energy before anything leaves", "definition": "The energy of the path's end less that of the surface before the step.", "eV": {"r²SCAN+rVV10": -0.81, "HSE06-D3(BJ)": -0.83, "rev-vdW-DF2": -0.85, "RPBE": -0.98, "ωB97M-V": -0.86}, "agreement": "The slab's 4 methods with dispersion agree on the sign, and span 0.05 eV, or 6% of r²SCAN+rVV10's value. RPBE, without dispersion, has the same sign as r²SCAN+rVV10.", "zero_point_term_to_add_eV": {"r²SCAN+rVV10": 0.09}}, {"quantity": "desorption energy of what leaves", "definition": "The energy of the products apart less that of the path's end. It includes the surface's relaxation afterwards, and no barrier to it was searched for.", "eV": {"r²SCAN+rVV10": 0.26, "HSE06-D3(BJ)": 0.32, "rev-vdW-DF2": 0.2, "RPBE": -0.19, "ωB97M-V": 0.31}, "agreement": "The slab's 4 methods with dispersion agree on the sign, and span 0.12 eV, or 46% of r²SCAN+rVV10's value. RPBE, without dispersion, has the opposite sign to r²SCAN+rVV10.", "zero_point_term_to_add_eV": {"r²SCAN+rVV10": -0.02}}], "rate_constants": {"about": "log₁₀ of rates in s⁻¹ over one saddle at one site, by harmonic transition-state theory. Each takes its method's energies, and r²SCAN+rVV10's quantum vibrations of the atoms that the zero-point terms cover, with those under 50 cm⁻¹ raised to that. The spread is that of the methods with dispersion. It isn't the whole error, since tunnelling, other paths, anharmonic motion and the other atoms' entropy are left out. None is given where a barrier is too low for the theory, or from a molecule that the method binds by under 3kT. They haven't been checked against measurements, and aren't rates of growth or etching.", "tables": [{"of": "From the surface before the step over the saddle.", "rates": [{"celsius": 400, "log10_per_second": {"r²SCAN+rVV10": 5.3, "HSE06-D3(BJ)": 4.9, "rev-vdW-DF2": 5.7, "RPBE": 4.9, "ωB97M-V": 2.8}, "spread_in_decades": 2.9}, {"celsius": 550, "log10_per_second": {"r²SCAN+rVV10": 6.7, "HSE06-D3(BJ)": 6.3, "rev-vdW-DF2": 6.9, "RPBE": 6.3, "ωB97M-V": 4.6}, "spread_in_decades": 2.3}, {"celsius": 700, "log10_per_second": {"r²SCAN+rVV10": 7.6, "HSE06-D3(BJ)": 7.3, "rev-vdW-DF2": 7.8, "RPBE": 7.3, "ωB97M-V": 5.9}, "spread_in_decades": 1.9}]}, {"of": "Backwards from the path's end over the saddle. The molecule can desorb instead, so this doesn't rank gases by how readily they react.", "rates": [{"celsius": 400, "log10_per_second": {"r²SCAN+rVV10": -1.3, "HSE06-D3(BJ)": -1.8, "rev-vdW-DF2": -1.2, "RPBE": null, "ωB97M-V": -4.2}, "spread_in_decades": 3.0}, {"celsius": 550, "log10_per_second": {"r²SCAN+rVV10": 1.0, "HSE06-D3(BJ)": 0.6, "rev-vdW-DF2": null, "RPBE": null, "ωB97M-V": -1.3}}, {"celsius": 700, "log10_per_second": {"r²SCAN+rVV10": null, "HSE06-D3(BJ)": 2.3, "rev-vdW-DF2": null, "RPBE": null, "ωB97M-V": 0.7}}]}]}, "states": {"about": "All of these are r²SCAN+rVV10's, unless a key names another method. An atom's number is its place in the cell, and a bonded neighbour is any atom within about 1.3 times the sum of the covalent radii, which at a saddle can be a mere contact. Energies count from the surface before the step, with any arriving gas far away. An imaginary wavenumber is from DFT's curvature along a direction that the optimiser's model gave, so its size is a lower limit. A slab's gap and edges are those of the whole thin slab at its k-points, surface states and underside included, so they aren't the material's own. Those points omit Γ, so they can overstate even the slab's gap, and serve only to compare states. Where a molecule has no bound empty level, its LUMO is a state of its box. The dipole is the whole cell's, and is positive where its positive end is on top.", "in_order": [{"state": "the surface before the step", "is": "a minimum", "energy_eV": 0.0, "lengths_Å": {"C74–H73": 3.07, "Ga5–C74": 1.99, "As8–H73": 1.51}, "bonded_neighbours_Å": {"Ga5": "C74 1.99, As3 2.49, As2 2.49, As17 2.50", "As8": "H73 1.51, Ga10 2.46, Ga11 2.46, Ga20 2.51", "H73": "As8 1.51", "C74": "H79 1.09, H80 1.10, C75 1.53, Ga5 1.99"}, "bader_charges_e": {"Ga5": 0.89, "As8": -0.33, "H73": -0.19, "C74": -0.33}, "gap_eV": {"r²SCAN+rVV10": 1.67, "HSE06-D3(BJ)": 2.08}, "band_edges_from_the_vacuum_eV": {"r²SCAN+rVV10": {"highest_filled": -5.31, "lowest_empty": -3.64}, "HSE06-D3(BJ)": {"highest_filled": -5.51, "lowest_empty": -3.44}}, "dipole_e_Å": -0.05}, {"state": "the path's start", "is": "a minimum", "energy_eV": 0.0, "lengths_Å": {"C74–H73": 3.05, "Ga5–C74": 1.99, "As8–H73": 1.51}}, {"state": "the saddle", "is": "a saddle", "energy_eV": 1.04, "lengths_Å": {"C74–H73": 1.53, "Ga5–C74": 2.17, "As8–H73": 1.79}, "angles_deg": {"Ga5–C74–H73": 131, "As8–H73–C74": 158}, "imaginary_wavenumber_per_cm": 1189, "bonded_neighbours_Å": {"Ga5": "C74 2.17, As2 2.47, As3 2.48, As17 2.48", "As8": "H73 1.79, Ga11 2.42, Ga10 2.45, Ga20 2.51", "H73": "As8 1.79", "C74": "H79 1.09, H80 1.09, C75 1.51, Ga5 2.17"}, "bader_charges_e": {"Ga5": 0.82, "As8": -0.62, "H73": 0.13, "C74": -0.42}, "gap_eV": {"r²SCAN+rVV10": 1.69, "HSE06-D3(BJ)": 2.08}, "dipole_e_Å": 0.08}, {"state": "the path's end", "is": "a minimum", "energy_eV": -0.81, "lengths_Å": {"C74–H73": 1.09, "Ga5–C74": 3.14, "As8–H73": 3.66}, "bonded_neighbours_Å": {"Ga5": "As17 2.41, As2 2.42, As3 2.42", "As8": "Ga10 2.42, Ga11 2.42, Ga20 2.47", "H73": "C74 1.09", "C74": "H73 1.09, H80 1.09, H79 1.10, C75 1.52"}, "bader_charges_e": {"Ga5": 0.71, "As8": -0.63, "H73": 0.01, "C74": 0.02}, "gap_eV": {"r²SCAN+rVV10": 1.75, "HSE06-D3(BJ)": 2.13}, "dipole_e_Å": -0.01}, {"state": "the surface after the step", "is": "a minimum", "bonded_neighbours_Å": {"Ga5": "As17 2.41, As2 2.42, As3 2.42", "As8": "Ga11 2.42, Ga10 2.42, Ga20 2.47"}, "bader_charges_e": {"Ga5": 0.68, "As8": -0.63}, "gap_eV": {"r²SCAN+rVV10": 1.73, "HSE06-D3(BJ)": 2.12}, "band_edges_from_the_vacuum_eV": {"r²SCAN+rVV10": {"highest_filled": -5.48, "lowest_empty": -3.75}, "HSE06-D3(BJ)": {"highest_filled": -5.65, "lowest_empty": -3.54}}, "dipole_e_Å": -0.12}, {"state": "the leaving gas", "is": "a molecule of C₂H₆", "lengths_Å": {"C74–H73": 1.09}, "bonded_neighbours_Å": {"H73": "C74 1.09", "C74": "H80 1.09, H73 1.09, H79 1.09, C75 1.52"}, "bader_charges_e": {"H73": -0.02, "C74": 0.06}, "homo_lumo_gap_eV": {"r²SCAN+rVV10": 8.37, "HSE06-D3(BJ)": 8.77}}]}, "structures": {"about": "Positions in Å of the reacting groups and the atoms that hold them, with the vacuum along +z. The slab is periodic in its plane, so two bonded atoms may be printed a cell apart. The minima and saddles are r²SCAN+rVV10's.", "the path's start": "As2 4.01 1.09 15.51; As3 7.95 1.14 15.51; Ga5 5.96 2.64 15.39; As8 4.00 7.11 15.09; Ga10 1.79 8.12 14.79; Ga11 6.22 8.13 14.80; As17 6.00 4.07 13.34; Ga20 4.04 5.48 13.18; H73 4.00 6.19 16.29; C74 5.79 3.82 16.98; C75 6.08 3.09 18.29; H76 5.89 3.73 19.16; H77 5.46 2.20 18.40; H78 7.12 2.77 18.34; H79 6.44 4.69 16.87; H80 4.75 4.18 16.97", "the saddle": "As2 3.98 1.08 15.49; As3 7.94 1.20 15.56; Ga5 5.92 2.59 15.21; As8 4.04 6.94 15.34; Ga10 1.90 8.03 14.83; Ga11 6.11 8.07 14.79; As17 5.99 4.10 13.25; Ga20 4.04 5.56 13.24; H73 4.62 5.53 16.27; C74 5.34 4.20 16.55; C75 5.33 3.93 18.03; H76 4.85 4.73 18.61; H77 4.80 3.01 18.26; H78 6.35 3.83 18.41; H79 6.12 4.83 16.13; H80 4.42 4.04 15.99", "the path's end": "As2 3.99 1.14 15.49; As3 7.99 1.14 15.49; Ga5 5.99 2.36 14.85; As8 3.99 6.81 15.49; Ga10 1.99 8.00 14.81; Ga11 5.99 7.99 14.82; As17 5.99 4.17 13.26; Ga20 4.00 5.59 13.34; H73 5.97 5.00 17.97; C74 5.94 4.00 17.53; C75 6.04 2.90 18.57; H76 5.21 2.96 19.28; H77 6.00 1.91 18.11; H78 6.97 2.97 19.14; H79 6.79 3.97 16.82; H80 5.01 3.95 16.96"}, "run_times": ["relaxations with the learned potential PET-MAD and D3(BJ) (80 atoms): 58 s on 8 vCPUs (Intel Xeon).", "search for the step's paths with the learned potential PET-MAD and D3(BJ) (80 atoms): 1,286 s on 16 vCPUs (Intel Xeon).", "r²SCAN+rVV10 relaxation in our DFT code, with the learned potential PET-MAD choosing the steps, 3 runs (72 to 80 atoms): 71 to 164 s each on 16 vCPUs (AMD EPYC, AMD EPYC 9755).", "r²SCAN+rVV10 single point in our DFT code, with a search for lower electronic states, 7 runs (72 to 80 atoms): 139 to 269 s each on 16 vCPUs (AMD EPYC, Intel Xeon).", "r²SCAN+rVV10 search for saddles and their ends in our DFT code, with the learned potential PET-MAD choosing the steps (80 atoms): 1,045 s on 16 vCPUs (Intel Xeon).", "r²SCAN+rVV10 relaxation of a molecule in our DFT code, with the learned potential PET-MAD choosing the steps (8 atoms): 20 s on 8 vCPUs (AMD EPYC).", "r²SCAN+rVV10 single point of a molecule in our DFT code, with a search for lower electronic states (8 atoms): 33 s on 8 vCPUs (AMD EPYC 9755).", "rev-vdW-DF2 single point of a molecule in our DFT code, with a search for lower electronic states (8 atoms): 22 s on 8 vCPUs (AMD EPYC 9755).", "RPBE single point of a molecule in our DFT code, with a search for lower electronic states (8 atoms): 12 s on 8 vCPUs (AMD EPYC).", "HSE06-D3(BJ) single point of a molecule in our DFT code, with a search for lower electronic states (8 atoms): 23 s on 8 vCPUs (AMD EPYC).", "ωB97M-V single point of a molecule in our DFT code, with a search for lower electronic states (8 atoms): 72 s on 8 vCPUs (AMD EPYC 9755).", "rev-vdW-DF2 single point in our DFT code, with a search for lower electronic states (80 atoms): 338 s on 16 vCPUs (Intel Xeon).", "RPBE single point in our DFT code, with a search for lower electronic states (80 atoms): 235 s on 16 vCPUs (Intel Xeon).", "HSE06-D3(BJ) single point in our DFT code, with a search for lower electronic states (80 atoms): 2,072 s on 16 vCPUs (Intel Xeon).", "ωB97M-V single point in our DFT code, with a search for lower electronic states (80 atoms): 4,402 s on 16 vCPUs (Intel Xeon).", "rev-vdW-DF2 single points on 3 structures in our DFT code, with a search for lower electronic states (80 atoms): 362 s on 16 vCPUs (Intel Xeon).", "RPBE single points on 3 structures in our DFT code, with a search for lower electronic states (80 atoms): 252 s on 16 vCPUs (AMD EPYC).", "HSE06-D3(BJ) single points on 3 structures in our DFT code, with a search for lower electronic states (80 atoms): 9,220 s on 16 vCPUs (Intel Xeon).", "ωB97M-V single points on 3 structures in our DFT code, with a search for lower electronic states (80 atoms): 22,443 s on 16 vCPUs (Intel Xeon).", "r²SCAN+rVV10 force constants by finite differences in our DFT code, 4 runs (72 to 80 atoms): 667 to 3,017 s each on 16 vCPUs (AMD EPYC, Intel Xeon).", "r²SCAN+rVV10 force constants by finite differences in our DFT code (8 atoms): 186 s on 8 vCPUs (AMD EPYC 9755)."]}